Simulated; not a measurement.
{"formula": "B4C", "space_group": "Cm", "property": "relaxed structure and ground state", "method": {"name": "LDA", "program": "dft", "in_general": "The crystal is relaxed with density functional theory in a plane-wave PAW code, using LDA, the local density approximation, with spin. DFT starts from a learned potential's guess (PET-MAD or PET-OMat) where that lies near the starting structure, and from the starting structure too where the guess goes far. A few collinear magnetic orders are tried wherever a moment survives, and the relaxation keeps the starting symmetry unless such an order lowers it. All this is at 0 K, for perfectly ordered crystals, without zero-point energy, spin–orbit coupling, a Hubbard U or long-range dispersion forces.", "caveats": ["Its PAW files were made for PBE, and in tests two programs' LDA formation energies typically differed by 0.01 eV per atom, and by 0.02 in oxides.", "Real boron carbide has mostly B₁₁C icosahedra and C–B–C chains, and is rhombohedral because the C takes different places in different icosahedra. In this ordered monoclinic model it always takes the same."]}, "values": {"volume_Å3_per_atom": 7.01, "density_g_per_cm3": 2.62, "formation_energy_eV_per_atom": -0.109, "band_gap_eV": 2.87, "least_direct_gap_eV": 3.02, "magnetic_order": "none"}, "structure": {"cell": {"a": 8.674, "b": 5.539, "c": 4.989, "beta": 118.7}, "sites": [["B", "2a", 0, 0, 0], ["B", "2a", 0.1845, 0, 0.6572], ["B", "2a", 0.3823, 0, 0.6307], ["B", "2a", 0.6931, 0, 0.8064], ["B", "4b", 0.0245, 0.1623, 0.3244], ["B", "4b", 0.1322, 0.2565, 0.1178], ["B", "4b", 0.25, 0.2543, 0.5139], ["B", "4b", 0.3556, 0.1607, 0.3028], ["C", "2a", 0.1962, 0, 0.995], ["C", "2a", 0.5713, 0, 0.9227], ["C", "2a", 0.8184, 0, 0.7002]], "relaxed_in": "LDA", "starting_structure": "a calculated one from the Materials Project", "before_relaxation": {"space_group": "Cm", "cell": {"a": 8.755, "b": 5.594, "c": 5.046, "beta": 118.8}, "sites": [["B", "2a", 0, 0, 0], ["B", "2a", 0.1852, 0, 0.6566], ["B", "2a", 0.3833, 0, 0.631], ["B", "2a", 0.6939, 0, 0.8082], ["B", "4b", 0.0248, 0.1625, 0.3239], ["B", "4b", 0.1327, 0.2569, 0.1184], ["B", "4b", 0.2509, 0.2544, 0.5141], ["B", "4b", 0.3566, 0.161, 0.3039], ["C", "2a", 0.1964, 0, 0.9943], ["C", "2a", 0.5729, 0, 0.9228], ["C", "2a", 0.8176, 0, 0.7012]]}}, "notes_on_the_results": {"notes": ["Relaxed B₄C: space group Cm, 15 atoms in the primitive cell, 7.01 Å³ per atom, 2.62 g/cm³", "Neighbours: B1 and B6 have 2 C at 1.57 to 1.74 Å and 4 B at 1.73 to 1.78 Å. B2, B3 and B7 have 1 C at 1.59 to 1.64 Å and 5 B at 1.73 to 1.81 Å. B4 has 2 C at 1.42 and 1.43 Å (178° apart). B5 has 6 B at 1.72 to 1.81 Å. B8 has 5 B (1 at 1.72, 1 at 1.77 and 3 at 1.78 Å) and 1 C at 1.74 Å. C1 has 6 B (1 at 1.64, 1 at 1.71 and 4 at 1.74 Å). C2 and C3 have 4 B at 1.42 to 1.60 Å.", "Formation energy: −0.109 eV per atom, from α-rhombohedral B (space group R-3m) and graphite (space group P6_3/mmc).", "Magnetism: no moments survive from a start with parallel spins.", "Band gap (LDA): 2.87 eV, indirect, from the zone-boundary point k = (1, 0, 0) to the zone-boundary point k = (0, 0, 0.5). The least direct gap is 3.02 eV, at the zone-boundary point k = (0, 0, 0.5). Here k is in the reciprocal axes of the conventional cell."]}, "run_times": {"this_calculation": ["The learned potential PET-MAD, first guess at the structure, which DFT may not use (15 atoms): 10 s on 4 vCPUs (AMD EPYC).", "LDA single point, 2 runs (15 atoms): 8 s (392 k-points) and 10 s (80 k-points, spin-polarised) on 4 vCPUs (Intel Xeon).", "LDA relaxation (15 atoms, 80 k-points, 6 steps): 12 s on 4 vCPUs (Intel Xeon).", "LDA single point with band energies, 3 runs (15 atoms, 80 k-points): from 3 s (bands at 15 k-points) to 11 s (bands at 186 k-points) on 4 vCPUs (Intel Xeon), summing to 21 s.", "Together these used 4.1 vCPU-minutes."]}}